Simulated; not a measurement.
{"property": "adsorption energy", "adsorbate": "MgCp2", "adsorbate_name": "bis(cyclopentadienyl)magnesium", "adsorbate_formula": "C10H10Mg", "surface": "W(110), with half a layer of O in threefold hollows (2×1)", "series": ["Adsorption of the compounds MCp2 on W(110), with half a layer of O in threefold hollows (2×1), changing the central atom M", "Adsorption of MgCp2 on metals with adsorbed O, changing the metal, with its usual cover of O"], "definition": "The energy of the slab with one adsorbate, less those of the relaxed clean slab and the free adsorbate, so that a negative one means binding. It has no zero-point, thermal or spin–orbit term.", "method": "Plane-wave PAW DFT, with a dipole correction and Gaussian smearing of 0.2 eV, extrapolated to none. r²SCAN+rVV10 relaxed the slabs at a cutoff of 570 eV with a Γ-centred 3×3 mesh. rev-vdW-DF2 and vdW-DF2 each relaxed the lowest structure and its references again, with no search of its own (so a looser form may be lower in it) and with the slab scaled to its own lattice, at 510 eV (570 for vdW-DF2). The free adsorbate is in a box, at Γ with 0.01 eV of smearing, relaxed from a conformer that the learned potential OrbMol chose. The DFT code's cutoffs are the middle of a smooth edge, and its single points have its search for lower electronic states. The slab's runs have no spin.", "slab": "The slab was cut from the bulk crystal, with 4 atomic layers. The lowest 2 are held at the bulk's places. Its cell has 64 W and 8 O, and one adsorbate on one side, which is 0.88 per nm².", "search": "The learned potential PET-MAD with D3 and another learned potential proposed poses from 240 starts and 48 further moves. DFT took a few steps in 14 trials, and went on to relax 4. The search was for the whole molecule, and didn't look for its reactions, whose products may lie much lower. A further search with PET-MAD, from 80 more starts, let the molecule's ligands slip on its metal, and DFT's trials include its best whole poses. Starts were put in contact, so a barrier may lie between the gas and a structure here.", "known_errors": "This sort of face wasn't checked against measurements. On others r²SCAN+rVV10 mostly bound small adsorbates too strongly, with mean errors of 23% for atoms, radicals and CO on bare metals, 31% for other molecules there and 41% on bare conducting compounds. Against the RPA on its own structures, on Cu, Ru, Mo and TiN, r²SCAN+rVV10 bound molecules more strongly by 0.42 eV on average (44%, in 38 cases), and atoms and radicals by 0.45 eV (12%, in 17). rev-vdW-DF2 did so by 21% and 13%. In 70 random cases, two searches that were at least as thorough as this one differed by over 0.05 eV in five (by up to 1.2 eV, or about 50%), and in a sixth only one of them found a minimum with the molecule whole. So a lower structure is missed in a few per cent or more. In 25 cases, 1.3 to 2 times the area moved the energy by 0.02 eV on average (1%), and 0.19 at most. On ten metallic faces two more held layers moved CO's and O's energies by 0.06 eV on average (2%), and by 0.13 at most.", "notes": ["A ligand has slipped or loosened, so that 6 of the molecule's 10 Mg–C bonds are still near a normal length."], "doubts": ["Some of these results are doubtful; see the notes after them."], "adsorption_energy_eV": {"r²SCAN+rVV10": -1.65, "rev-vdW-DF2": -1.43, "vdW-DF2": -0.99}, "agreement": "The 3 functionals agree on the sign. They span 0.66 eV, or 40% of r²SCAN+rVV10's value.", "in_r²SCAN+rVV10": {"geometry": {"about": "A bond here is a distance within 0.4 Å of the sum of two covalent radii, or 0.3 Å with H.", "binding": "Its Mg is bonded to 2 O of the surface; 1 of its C is bonded to 2 W of the surface; 1 of its H is bonded to 1 W of the surface. Within the adsorbate 3 Mg–C bonds opened.", "bonds_to_the_surface": {"adsorbate Mg (which had bonds to 10 C) to surface O (which had bonds to 3 W)": {"ang": [2.06, 2.13], "bond_index_ICOBI": [0.13, 0.13]}, "adsorbate C (which had bonds to 2 C, 1 H and 1 Mg) to surface W (which had 1 O among its neighbours)": {"ang": [2.38], "bond_index_ICOBI": [0.36]}, "adsorbate C (which had bonds to 2 C, 1 H and 1 Mg) to surface W (which had 2 O among its neighbours)": {"ang": [2.53], "bond_index_ICOBI": [0.2]}, "adsorbate H (which had bonds to 1 C) to surface W (which had 2 O among its neighbours)": {"ang": [2.13], "bond_index_ICOBI": [0.06]}}, "height_of_its_lowest_C_over_the_outermost_O_ang": 0.98, "its_most_changed_bonds_free_and_adsorbed_ang": {"Mg–C": [[2.322, 3.619], [2.322, 3.508], [2.322, 2.992], [2.322, 2.812]], "C–C": [[1.418, 1.366], [1.418, 1.465], [1.418, 1.464], [1.418, 1.381]], "C–H": [[1.08, 1.11], [1.08, 1.083], [1.08, 1.082], [1.08, 1.082]]}, "largest_move_in_the_slab_but_for_H_ang": {"O": 0.2}, "shortest_distance_to_its_periodic_images_ang": 3.5}, "parts_of_the_energy_eV": {"straining_the_slab": 0.53, "straining_the_adsorbate": 2.91, "between_its_periodic_images_without_the_slab": -0.03, "joining_the_two_in_those_shapes": -5.06}, "rVV10's_term_within_the_whole_eV": -0.88, "bader_charges_e": {"net_on_the_adsorbate's_atoms": 0.41, "at_its_closest_bonds_before_and_after": {"surface W (which had 1 O among its neighbours)": [0.38, 0.53], "adsorbate Mg (which had bonds to 10 C)": [1.71, 1.74], "surface O (which had bonds to 3 W)": [-1.14, -1.29], "adsorbate C (which had bonds to 2 C, 1 H and 1 Mg)": [-0.2, -0.34]}}, "dipole_of_the_free_adsorbate_debye": 0.0, "work_function_clean_and_covered_eV": [5.13, 4.41], "d_band_centre_of_the_clean_site_from_the_fermi_level_eV": {"W": -0.18}, "other_relaxed_structures": [{"binding": "Its Mg is bonded to 2 O of the surface; 1 of its C is bonded to 2 W of the surface; 1 of its H is bonded to 1 W of the surface. Within the adsorbate 2 Mg–C bonds opened.", "closest_bonds": ["adsorbate Mg (which had bonds to 10 C) to surface O (which had bonds to 3 W), 2.06 Å", "adsorbate C (which had bonds to 2 C, 1 H and 1 Mg) to surface W (which had 1 O among its neighbours), 2.40 Å"], "energy_from_the_same_zero_eV": -1.62}, {"binding": "No atom of it is within bonding distance of the surface, and it has no ordinary hydrogen bond.", "energy_from_the_same_zero_eV": -0.86}], "structure": {"about": "In Å, from the slab's nearest atom, with z along the outward normal.", "cell_ang": [[10.951, 0.0, 0.0], [-3.65, 10.325, 0.0], [0.0, 0.0, 29.0]], "adsorbate": ["Mg 0.72 -1.11 1.58", "C 3.05 -1.37 2.18", "C 2.23 -1.93 3.19", "C 1.50 -0.87 3.80", "C 1.84 0.33 3.14", "C 2.80 0.03 2.15", "H 3.77 -1.91 1.58", "H 2.22 -2.97 3.49", "H 0.82 -0.97 4.63", "H 1.46 1.32 3.37", "H 3.32 0.75 1.53", "C -1.43 -1.40 2.62", "C -1.59 0.04 2.68", "C -2.43 0.42 1.67", "C -2.81 -0.75 0.88", "C -2.17 -1.88 1.55", "H -0.95 -2.02 3.36", "H -1.14 0.68 3.42", "H -2.78 1.43 1.49", "H -3.91 -0.87 0.88", "H -2.38 -2.92 1.36"], "nearest_atoms_of_the_slab": ["O 0.00 0.00 0.00", "W -4.20 -0.90 -1.23", "O 0.82 -2.51 -0.02", "O -5.66 0.03 -0.12", "O -4.75 -2.64 -0.13", "W -1.61 -0.84 -1.18", "O -1.02 2.62 -0.13", "O 4.41 2.60 -0.13", "W -2.49 1.81 -1.33", "W -3.32 -3.51 -1.29", "W 1.26 -0.90 -1.34", "O -3.80 -5.15 -0.14", "W 2.98 1.78 -1.34", "W 3.88 -0.80 -1.34", "W -0.68 -3.37 -1.31", "W 4.78 -3.39 -1.35", "W -5.13 1.67 -1.28", "W 2.17 -3.48 -1.26"]}}, "as_the_other_functionals_relaxed_it": {"rev-vdW-DF2": {"lattice_longer_by_percent": 0.3, "binding": "1 of its C is bonded to 2 W of the surface; its Mg is bonded to 2 O of the surface; 1 of its H is bonded to 1 W of the surface. Within the adsorbate 3 Mg–C bonds opened.", "bond_from_its_C_to_W_ang": 2.39}, "vdW-DF2": {"lattice_longer_by_percent": 2.7, "binding": "Its Mg is bonded to 2 O of the surface; 1 of its C is bonded to 2 W of the surface. Within the adsorbate 3 Mg–C bonds opened.", "bond_from_its_Mg_to_O_ang": 2.13}}, "orbital_levels_from_the_vacuum_eV": {"about": "An empty level within 1.2 eV of the vacuum is left out.", "r²SCAN+rVV10": {"free_adsorbate": {"highest_filled": -5.53}}}, "notes_on_the_results": {"doubts": ["It counts as whole, but has 4 Mg–C bonds stretched by over 18%, and so has gone part of the way to a reaction."]}, "runs_below": "They are those on the slab with its adsorbate, and any that ran out of memory. The references' had like inputs, and are left out with their warnings. The first steps were stopped after six on purpose, which the DFT code can call a failure.", "run_times": ["relaxations with a learned potential, and not DFT (93 atoms): 30 s on one shared H100.", "search for poses with the learned potential PET-MAD-S 1.6.0 and D3, 2 runs (93 atoms): 1,140 to 1,274 s each on 16 vCPUs (AMD EPYC).", "r²SCAN+rVV10 first steps from several poses in the DFT code, 4 runs (93 atoms): 1,126 to 3,775 s each on 8 vCPUs (AMD EPYC, Intel Xeon).", "r²SCAN+rVV10 relaxation, 6 runs (93 atoms): 288 to 6,308 s each on 8 vCPUs (AMD EPYC, Intel Xeon).", "r²SCAN+rVV10 single point, 4 runs (93 atoms): 234 to 1,265 s each on 16 vCPUs (AMD EPYC, Intel Xeon).", "run in the DFT code that needed more memory, 2 runs: 200 to 581 s each on 8 vCPUs (Intel Xeon).", "rev-vdW-DF2 relaxation (93 atoms): 2,160 s on 8 vCPUs (Intel Xeon).", "rev-vdW-DF2 single point (93 atoms): 130 s on 16 vCPUs (Intel Xeon).", "vdW-DF2 relaxation (93 atoms): 1,307 s on 16 vCPUs (AMD EPYC).", "vdW-DF2 single point (93 atoms): 102 s on 16 vCPUs (AMD EPYC)."]}